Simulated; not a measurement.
{"formula": "Eu2Mn(BO3)2", "space_group": "C2/m", "property": "Mössbauer parameters", "of": {"nucleus": "151Eu"}, "method": {"name": "r²SCAN", "program": "dft", "known_error": "In our tests its isomer shifts missed 26 measured ones by 1.3 mm/s on average, of a range of 14."}, "notes": ["The parameters are for atoms at rest. Velocities are for the γ ray of 21.54 keV. They are calculated without the U, on the structure and in the magnetic order that r²SCAN+U gave. The coupling is eQVzz, for the ground level's tabulated quadrupole moment Q of +903 mb (Stone, IAEA, INDC(NDS)-0833, 2021).", "The isomer shift is against EuF₃, from the density at the nucleus by a straight line that is fitted to the measured shifts of 26 sites. It spreads the shifts of Eu(II) about half as widely again as they are measured. For Eu(III) it has held only in oxides and a fluoride. Beside Cl and Br, r²SCAN left that ion partly divalent, and its shift 4 mm/s too low. We haven't compared this nucleus's calculated couplings with measured ones.", "Spin–orbit coupling is left out, which can move the gradients at and beside Eu. In our tests it moved some heavy elements' by next to nothing, and Bi's in Bi₂Se₃ by over half.", "The gradients are those of the magnetic state, whose order, uneven filling of the orbitals or slight distortion can give a site a gradient or an asymmetry that the structure's symmetry forbids.", "The remaining notes are on the crystal's structure and ground state.", "r²SCAN can make the volume of a compound of divalent Eu 5% too small.", "r²SCAN puts europium's filled 4f states too high, so the real gap may be much wider than r²SCAN's.", "r²SCAN+U can choose the wrong magnetic order, or give one to a crystal that really has none."], "caution": "The crystal's structure or ground state is in some doubt; see the notes after the results.", "structure": {"cell": {"a": 9.171, "b": 5.179, "c": 6.232, "beta": 119.11}, "sites": [["Eu", "4i", 0.2069, 0, 0.6847], ["Mn", "2a", 0, 0, 0], ["B", "4i", 0.4451, 0, 0.2422], ["O", "4i", 0.2763, 0, 0.1553], ["O", "8j", 0.0333, 0.2706, 0.2844]], "relaxed_in": "r²SCAN+U (U = 1.7 eV on Mn)", "starting_structure": "a calculated one from the Alexandria database"}, "values": {"sites": {"Eu": {"isomer_shift_mm_per_s": -13.4, "quadrupole_coupling_mm_per_s": 11.36, "Vzz_1e21_V_per_m2": 9.04, "asymmetry": 0.13, "Vzz_axis": "at 74° to its shortest bond (to O)"}}}, "ground_state": {"method": "r²SCAN+U", "program": "dft", "energy_above_hull_meV_per_atom": 17, "magnetic_order": "ferrimagnetic"}, "notes_on_the_results": {"notes": ["No hyperfine field is given, since in our tests at Eu and Gd its contact part was 3 to 8 times the whole measured field.", "The remaining notes are on the crystal's structure and ground state.", "The lowest calculated mixture of competing phases rests on the fitted energy of Mn, with which that metal's compounds are usually off by 0.1 eV for each of its atoms, and seldom by over 0.3. Alloys and other metal-rich compounds of Mn are left out in r²SCAN+U, and one of them might lower the mixture.", "Going by its formulas, the lowest mixture of competing phases holds more trivalent Eu than the crystal does. r²SCAN binds that ion too weakly, and so puts the crystal too low against that mixture.", "The electrons with a U may settle in several states, and this is the lowest that a search found in this cell."]}, "run_times": {"this_property": ["r²SCAN single point (11 atoms, 72 k-points, spin-polarised): 31 s on 4 vCPUs (Intel Xeon).", "r²SCAN single point (11 atoms, 288 k-points, spin-polarised): 25 s on 16 vCPUs (Intel Xeon).", "r²SCAN single point with electric field gradients (11 atoms, 288 k-points, spin-polarised): 19 s on 16 vCPUs (Intel Xeon).", "Together these used 14 vCPU-minutes."]}}